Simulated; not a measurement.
{"series": "Adatoms on Fe(100)", "what_changes": "the adatom", "about": "These values are gathered from the members' own records, and the series may have further members that aren't given here. A pair of members is compared in the methods that have both. The methods disagree on it if two put it in opposite orders, each by more than any stated margin, and it's otherwise too close to tell if one is within that margin. Signs are counted likewise. A percentage is null where the mean size is within the margin. Agreement between methods doesn't show that they're right.", "quantities": [{"quantity": "barrier for hopping, in the easiest direction, in eV", "methods_and_checks": ["Plane-wave PAW in the DFT code. Sites and paths were searched on a learned potential that was corrected to each member's first method, and were converged in every semilocal one, while any hybrid's values are single points. A barrier for hopping is the highest saddle on the lowest route that was found from the adatom's lowest site to a copy of it, less that site's energy. On flat faces, mostly of metals, r²SCAN+rVV10's barriers have a median error of 26% against 87 measurements, which misses our mark of 20%."], "members": [{"member": "H", "RPBE": 0.079, "r²SCAN+rVV10": 0.135}, {"member": "B", "RPBE": 1.323, "r²SCAN+rVV10": 1.484}, {"member": "C", "RPBE": 1.222, "r²SCAN+rVV10": 1.329}, {"member": "N", "RPBE": 1.075, "r²SCAN+rVV10": 1.305}, {"member": "Na", "RPBE": 0.07, "r²SCAN+rVV10": 0.071}, {"member": "Mg", "RPBE": 0.234, "r²SCAN+rVV10": 0.307}, {"member": "Al", "RPBE": 0.714, "r²SCAN+rVV10": 0.931}, {"member": "Si", "RPBE": 0.949, "r²SCAN+rVV10": 1.312}, {"member": "P", "RPBE": 1.161, "r²SCAN+rVV10": 1.602}, {"member": "Cl", "RPBE": 0.061, "r²SCAN+rVV10": 0.06}, {"member": "Ti", "note": "Its own record lists a doubt.", "RPBE": 0.38, "r²SCAN+rVV10": 0.49}, {"member": "V", "note": "Its own record lists a doubt.", "RPBE": 0.382, "r²SCAN+rVV10": 0.495}, {"member": "Cr", "note": "Its own record lists a doubt.", "RPBE": 0.325, "r²SCAN+rVV10": 0.508}, {"member": "Mn", "note": "Its own record lists a doubt.", "RPBE": 0.134, "r²SCAN+rVV10": 0.407}, {"member": "Co", "RPBE": 1.08, "r²SCAN+rVV10": 1.11}, {"member": "Ni", "RPBE": 0.915, "r²SCAN+rVV10": 1.025}, {"member": "Cu", "RPBE": 0.485, "r²SCAN+rVV10": 0.649}, {"member": "Zn", "RPBE": 0.265, "r²SCAN+rVV10": 0.561}, {"member": "Ga", "RPBE": 0.658, "r²SCAN+rVV10": 0.922}, {"member": "Ge", "RPBE": 0.906, "r²SCAN+rVV10": 1.268}, {"member": "Y", "RPBE": 0.101, "r²SCAN+rVV10": 0.165}, {"member": "Nb", "note": "Its own record lists a doubt.", "RPBE": 0.347, "r²SCAN+rVV10": 0.522}, {"member": "Mo", "RPBE": 0.24, "r²SCAN+rVV10": 0.404}, {"member": "Rh", "RPBE": 1.202, "r²SCAN+rVV10": 1.454}, {"member": "Ag", "RPBE": 0.348, "r²SCAN+rVV10": 0.471}, {"member": "In", "RPBE": 0.318, "r²SCAN+rVV10": 0.527}, {"member": "Sn", "RPBE": 0.663, "r²SCAN+rVV10": 0.962}, {"member": "Sb", "RPBE": 0.891, "r²SCAN+rVV10": 1.241}, {"member": "Hf", "note": "Its own record lists a doubt.", "RPBE": 0.436, "r²SCAN+rVV10": 0.426}, {"member": "Ta", "RPBE": 0.5, "r²SCAN+rVV10": 0.616}, {"member": "W", "RPBE": 0.408, "r²SCAN+rVV10": 0.484}, {"member": "Re", "RPBE": 0.466, "r²SCAN+rVV10": 1.007}, {"member": "Os", "RPBE": 0.997, "r²SCAN+rVV10": 1.385}, {"member": "Au", "RPBE": 0.45, "r²SCAN+rVV10": 0.608}, {"member": "Pb", "RPBE": 0.381, "r²SCAN+rVV10": 0.767}, {"member": "Bi", "RPBE": 0.676, "r²SCAN+rVV10": 1.008}], "agreement": {"margin": 0.02, "r²SCAN+rVV10 against RPBE": {"on_each_member's_sign": {"agree": 36, "disagree": 0}, "on_each_pair's_order": {"agree": 547, "disagree": 46, "too_close_to_tell": 37}, "mean_difference": 0.199, "mean_absolute_difference_as_percent_of_the_mean_size": 34.5, "mean_absolute_difference_in_changes_between_members_as_percent_of_their_mean_size": 36.5}}}, {"quantity": "adsorption energy, in eV", "methods_and_checks": ["Plane-wave PAW in the DFT code. Sites and paths were searched on a learned potential that was corrected to each member's first method, and were converged in every semilocal one, while any hybrid's values are single points. An adsorption energy is from the clean slab and the free atom, and is negative where the atom binds. Against 26 measured adsorption energies of metal atoms, nearly all on metals, r²SCAN+rVV10's median error is 26% (0.53 eV; always guessing the measured median gives 15%), and it binds too strongly in 21. That misses our mark of 10%."], "members": [{"member": "H", "RPBE": -2.533, "r²SCAN+rVV10": -2.696}, {"member": "B", "RPBE": -6.492, "r²SCAN+rVV10": -6.688}, {"member": "C", "RPBE": -7.806, "r²SCAN+rVV10": -7.802}, {"member": "N", "RPBE": -6.176, "r²SCAN+rVV10": -6.356}, {"member": "O", "note": "Its own record lists a doubt.", "RPBE": -5.938, "r²SCAN+rVV10": -6.672}, {"member": "F", "note": "Its own record lists a doubt.", "RPBE": -4.677, "r²SCAN+rVV10": -5.106}, {"member": "Na", "RPBE": -1.425, "r²SCAN+rVV10": -1.621}, {"member": "Mg", "RPBE": -1.24, "r²SCAN+rVV10": -1.616}, {"member": "Al", "RPBE": -3.48, "r²SCAN+rVV10": -4.001}, {"member": "Si", "RPBE": -5.227, "r²SCAN+rVV10": -5.776}, {"member": "P", "RPBE": -5.314, "r²SCAN+rVV10": -5.927}, {"member": "Cl", "RPBE": -3.682, "r²SCAN+rVV10": -4.228}, {"member": "Ti", "note": "Its own record lists a doubt.", "RPBE": -4.828, "r²SCAN+rVV10": -4.555}, {"member": "V", "note": "Its own record lists a doubt.", "RPBE": -4.387, "r²SCAN+rVV10": -4.247}, {"member": "Cr", "note": "Its own record lists a doubt.", "RPBE": -2.709, "r²SCAN+rVV10": -2.792}, {"member": "Mn", "note": "Its own record lists a doubt.", "RPBE": -2.382, "r²SCAN+rVV10": -2.666}, {"member": "Fe", "note": "Its own record lists a doubt.", "RPBE": -3.78, "r²SCAN+rVV10": -4.039}, {"member": "Co", "RPBE": -4.158, "r²SCAN+rVV10": -4.429}, {"member": "Ni", "RPBE": -4.024, "r²SCAN+rVV10": -4.436}, {"member": "Cu", "RPBE": -2.734, "r²SCAN+rVV10": -3.48}, {"member": "Zn", "RPBE": -0.876, "r²SCAN+rVV10": -1.579}, {"member": "Ga", "RPBE": -2.971, "r²SCAN+rVV10": -3.71}, {"member": "Ge", "RPBE": -4.448, "r²SCAN+rVV10": -5.22}, {"member": "Y", "RPBE": -3.897, "r²SCAN+rVV10": -4.195}, {"member": "Zr", "note": "Its own record lists a doubt.", "RPBE": -5.535, "r²SCAN+rVV10": -5.416}, {"member": "Nb", "note": "Its own record lists a doubt.", "RPBE": -5.537, "r²SCAN+rVV10": -5.387}, {"member": "Mo", "RPBE": -3.968, "r²SCAN+rVV10": -3.667}, {"member": "Rh", "RPBE": -5.255, "r²SCAN+rVV10": -5.931}, {"member": "Pd", "note": "Its own record lists a doubt.", "RPBE": -3.692, "r²SCAN+rVV10": -4.804}, {"member": "Ag", "RPBE": -2.091, "r²SCAN+rVV10": -2.853}, {"member": "In", "RPBE": -2.323, "r²SCAN+rVV10": -3.052}, {"member": "Sn", "RPBE": -3.672, "r²SCAN+rVV10": -4.484}, {"member": "Sb", "RPBE": -3.823, "r²SCAN+rVV10": -4.615}, {"member": "Hf", "note": "Its own record lists a doubt.", "RPBE": -5.475, "r²SCAN+rVV10": -5.686}, {"member": "Ta", "RPBE": -6.318, "r²SCAN+rVV10": -6.424}, {"member": "W", "RPBE": -5.475, "r²SCAN+rVV10": -5.259}, {"member": "Re", "RPBE": -4.724, "r²SCAN+rVV10": -5.157}, {"member": "Os", "RPBE": -5.888, "r²SCAN+rVV10": -6.56}, {"member": "Ir", "RPBE": -6.368, "r²SCAN+rVV10": -7.246}, {"member": "Pt", "note": "Its own record lists a doubt.", "RPBE": -5.625, "r²SCAN+rVV10": -6.712}, {"member": "Au", "RPBE": -3.102, "r²SCAN+rVV10": -4.096}, {"member": "Pb", "RPBE": -3.205, "r²SCAN+rVV10": -3.951}, {"member": "Bi", "RPBE": -3.347, "r²SCAN+rVV10": -4.039}], "agreement": {"margin": 0.02, "r²SCAN+rVV10 against RPBE": {"on_each_member's_sign": {"agree": 43, "disagree": 0}, "on_each_pair's_order": {"agree": 820, "disagree": 72, "too_close_to_tell": 11}, "mean_difference": -0.432, "mean_absolute_difference_as_percent_of_the_mean_size": 11.6, "mean_absolute_difference_in_changes_between_members_as_percent_of_their_mean_size": 24.1}}}, {"quantity": "barrier for exchange with a surface atom, in eV", "methods_and_checks": ["Plane-wave PAW in the DFT code. Sites and paths were searched on a learned potential that was corrected to each member's first method, and were converged in every semilocal one, while any hybrid's values are single points. In an exchange the adatom takes a surface atom's place, and that atom becomes the adatom. On flat faces, mostly of metals, r²SCAN+rVV10's barriers have a median error of 26% against 87 measurements, which misses our mark of 20%."], "members": [{"member": "Mg", "RPBE": 0.629, "r²SCAN+rVV10": 0.936}, {"member": "Al", "RPBE": 0.572, "r²SCAN+rVV10": 0.989}, {"member": "Si", "RPBE": 0.697, "r²SCAN+rVV10": 1.16}, {"member": "Ti", "note": "Its own record lists a doubt.", "RPBE": 0.86, "r²SCAN+rVV10": 1.053}, {"member": "V", "note": "Its own record lists a doubt.", "RPBE": 0.758, "r²SCAN+rVV10": 0.964}, {"member": "Cr", "note": "Its own record lists a doubt.", "RPBE": 0.573, "r²SCAN+rVV10": 0.884}, {"member": "Mn", "note": "Its own record lists a doubt.", "RPBE": 0.377, "r²SCAN+rVV10": 0.84}, {"member": "Fe", "note": "Its own record lists a doubt.", "RPBE": 1.25, "r²SCAN+rVV10": 1.439}, {"member": "Co", "RPBE": 1.002, "r²SCAN+rVV10": 1.152}, {"member": "Ni", "RPBE": 0.809, "r²SCAN+rVV10": 0.937}, {"member": "Cu", "RPBE": 0.639, "r²SCAN+rVV10": 0.833}, {"member": "Zn", "RPBE": 0.608, "r²SCAN+rVV10": 0.883}, {"member": "Ga", "RPBE": 0.659, "r²SCAN+rVV10": 1.037}, {"member": "Ge", "RPBE": 0.827, "r²SCAN+rVV10": 1.209}, {"member": "Y", "RPBE": 0.589, "r²SCAN+rVV10": 0.849}, {"member": "Nb", "note": "Its own record lists a doubt.", "RPBE": 0.717, "r²SCAN+rVV10": 0.938}, {"member": "Mo", "RPBE": 0.517, "r²SCAN+rVV10": 0.739}, {"member": "Rh", "RPBE": 1.074, "r²SCAN+rVV10": 1.307}, {"member": "Ag", "RPBE": 0.867, "r²SCAN+rVV10": 1.046}, {"member": "In", "RPBE": 0.627, "r²SCAN+rVV10": 0.948}, {"member": "Sn", "RPBE": 0.704, "r²SCAN+rVV10": 1.084}, {"member": "Sb", "RPBE": 1.066, "r²SCAN+rVV10": 1.422}, {"member": "Hf", "note": "Its own record lists a doubt.", "RPBE": 0.715, "r²SCAN+rVV10": 0.834}, {"member": "Ta", "RPBE": 0.644, "r²SCAN+rVV10": 0.782}, {"member": "W", "RPBE": 0.416, "r²SCAN+rVV10": 0.53}, {"member": "Re", "RPBE": 0.319, "r²SCAN+rVV10": 0.818}, {"member": "Os", "RPBE": 0.816, "r²SCAN+rVV10": 0.898}, {"member": "Ir", "RPBE": 0.98, "r²SCAN+rVV10": 1.197}, {"member": "Au", "RPBE": 0.832, "r²SCAN+rVV10": 0.991}, {"member": "Pb", "RPBE": 0.793, "r²SCAN+rVV10": 1.118}, {"member": "Bi", "RPBE": 1.1, "r²SCAN+rVV10": 1.461}], "agreement": {"margin": 0.02, "r²SCAN+rVV10 against RPBE": {"on_each_member's_sign": {"agree": 31, "disagree": 0}, "on_each_pair's_order": {"agree": 357, "disagree": 58, "too_close_to_tell": 50}, "mean_difference": 0.266, "mean_absolute_difference_as_percent_of_the_mean_size": 35.8, "mean_absolute_difference_in_changes_between_members_as_percent_of_their_mean_size": 54.0}}}]}